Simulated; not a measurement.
{"formula": "RbLiTl2Te2", "space_group": "Pmc2_1", "property": "Bader charges", "method": {"name": "r²SCAN+rVV10, with Bader's analysis of the density", "program": "our DFT code", "known_error": "In our tests on over 100 crystals, our DFT code's and VASP's mean charges of an element differed by 0.01 e in the median, and by about 0.3 e at most, in perchlorates, where our DFT code's match a calculation with all the electrons."}, "notes": ["Sites are numbered by element in the order of the structure's list, and are given only where an element's atoms differ by 0.05 e or more.", "A Bader charge is not an oxidation state: in a salt it's usually smaller, and in an alloy it also counts how the atoms share the space.", "Our own script averages the atoms' charges, and gives any maximum of the density on a bond between two like atoms of a non-metal or metalloid to those atoms.", "The values leave out spin–orbit coupling.", "The remaining notes are on the crystal's structure and ground state.", "The gap in r²SCAN+rVV10 is typically 20 to 30% too narrow, by our tests.", "With spin–orbit coupling a gap in r²SCAN+rVV10 is usually too narrow, so it needn't be nearer the real one than the gap without."], "structure": {"cell": {"a": 4.798, "b": 11.075, "c": 7.831}, "sites": [["Rb", "2a", 0, 0.0173, 0], ["Li", "2b", 0.5, 0.2472, 0.4052], ["Tl", "2a", 0, 0.368, 0.6625], ["Tl", "2b", 0.5, 0.401, 0.0108], ["Te", "2a", 0, 0.2852, 0.2547], ["Te", "2b", 0.5, 0.1762, 0.7375]], "relaxed_in": "r²SCAN+rVV10", "starting_structure": "a calculated one from the Alexandria database"}, "values": {"mean_charges_e": {"Rb": 0.76, "Li": 0.87, "Tl": 0.36, "Te": -1.17}, "charges_of_unlike_sites_e": {"Tl1": 0.32, "Tl2": 0.39, "Te1": -1.21, "Te2": -1.14}, "mean_basin_volumes_Å3": {"Rb": 29.6, "Li": 4.4, "Tl": 33.6, "Te": 53.4}}, "ground_state": {"method": "r²SCAN+rVV10", "program": "our DFT code", "energy_above_hull_meV_per_atom": 57, "magnetic_order": "none"}, "run_times": {"this_property": ["Our DFT code, r²SCAN+rVV10 single point with Bader charges (12 atoms, 96 k-points): 76 s on 4 vCPUs (Intel Xeon)."]}}